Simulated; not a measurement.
{"formula": "Sc4Ga3Al", "space_group": "Pmm2", "property": "orbital make-up of the electronic states", "method": {"name": "r²SCAN, with Löwdin's projections of the states", "program": "our DFT code", "known_error": "In our tests on 61 crystals, our DFT code and VASP agreed within 0.05 eV on a centre and 1 point on a share nine times in ten, but another choice of orbitals often changes a share by 10 to 60% of itself, and typically moves a centre by 0.1 eV, or by 0.3 for an early metal's d and 0.7 for a metal's p."}, "notes": ["Our DFT code projects the states on free atoms' orbitals, made orthogonal by Löwdin's method, and our own script averages over energy, so counts and shares are approximate.", "A shell's centre is the mean energy of the middle 80% of its filled states, over all its element's atoms, and its marks are the means around their 10% and 90% points. Its count includes its share of the bonds, so a formally empty shell has one too.", "Energies are from the Fermi level, and states are counted down to −17 eV. A shell may have gaps between its marks, so its centre is a mean and needn't be a level. Weight in a distant band can pull a mark far out, and the centre too.", "Densities of states are of both spins, and are converged to about 5%, except beside narrow peaks and in dips. Those at the Fermi level are averaged over about 0.1 eV, so beside a steep edge they take in its tail.", "The rest of the states lies in shells that aren't named, such as most elements' outer s, or in no orbital, as between the atoms. Most metals' empty p shells aren't projected on, so their neighbours' counts and shares take in part of that weight.", "The d shell of Sc is wide enough to take in part of the neighbours' states, so its weight in the filled states and at the Fermi level can be too high."], "caution": "The crystal's structure or ground state is in some doubt; see the notes after the results.", "structure": {"cell": {"a": 4.043, "b": 3.902, "c": 10.257}, "sites": [["Sc", "1a", 0, 0, 0], ["Sc", "1b", 0, 0.5, 0.2822], ["Sc", "1c", 0.5, 0, 0.5039], ["Sc", "1d", 0.5, 0.5, 0.7775], ["Ga", "1a", 0, 0, 0.7194], ["Ga", "1b", 0, 0.5, 0.5611], ["Ga", "1c", 0.5, 0, 0.2241], ["Al", "1d", 0.5, 0.5, 0.066]], "relaxed_in": "r²SCAN", "starting_structure": "a calculated one from the Alexandria database"}, "values": {"filled_shells": {"Sc 3d": {"electrons_per_atom": 1.7, "centre_eV": -1.32, "lower_mark_eV": -4.7, "upper_mark_eV": -0.2}, "Ga 4s": {"electrons_per_atom": 1.2, "centre_eV": -6.4, "lower_mark_eV": -8.6, "upper_mark_eV": -2.9}, "Ga 4p": {"electrons_per_atom": 2.6, "centre_eV": -2.15, "lower_mark_eV": -5.8, "upper_mark_eV": -0.6}, "Al 3p": {"electrons_per_atom": 2.5, "centre_eV": -2.15, "lower_mark_eV": -6.2, "upper_mark_eV": -0.5}}, "states_at_the_fermi_level_per_eV_per_atom": 0.7, "mean_states_per_eV_per_atom_in_ranges_from_the_fermi_level": {"−1.5 to 0 eV": 0.8, "−0.3 to 0 eV": 0.64, "0 to 0.3 eV": 0.75, "0 to 1.5 eV": 0.65}, "shares_at_the_fermi_level_percent": {"Sc 3d": 73, "Ga 4p": 16, "Al 3p": 6, "Ga 4s": 1, "the rest": 5}, "states_at_the_fermi_level_per_eV_per_atom_of_its_element": {"Sc 3d": 1.02, "Ga 4s": 0.012, "Ga 4p": 0.3, "Al 3p": 0.33}}, "ground_state": {"method": "r²SCAN", "program": "our DFT code", "energy_above_hull_meV_per_atom": 37, "magnetic_order": "ferromagnetic", "kind_of_order_is_decided_in_this_method": false}, "notes_on_the_results": {"notes": ["Within 1.5 eV of the Fermi level the density of states, per eV and atom and averaged over about 0.1 eV, is highest (1.02) at −0.65 eV. It stays above half of that from −1.93 to +1.43 eV, which reaches beyond those 1.5 eV. Within 1.5 eV of the Fermi level it is lowest (0.48) at the upper end of that range.", "The remaining notes are on the crystal's structure and ground state.", "The magnetic order is undecided, since the lowest states are too close to rank with confidence. DFT often gives a metal weak moments that the real one lacks, so this one's may not be real."]}, "run_times": {"this_property": ["Our DFT code, r²SCAN single point with density of states (8 atoms, 324 k-points, 1,904-point k-mesh for the density of states, spin-polarised): 85 s on 16 vCPUs (AMD EPYC)."]}}